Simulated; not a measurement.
{"formula": "Na2LiB5P2O14", "space_group": "P2_1/m", "property": "refractive index and optical absorption", "method": {"name": "r²SCAN by independent particles, moved to HSE06's gap, without excitons, local fields, phonons or spin–orbit coupling", "program": "dft", "known_error": "In our tests on 54 crystals with direct gaps over 1.2 eV, it missed the refractive index measured below the gap by 3% on average, while Abbe numbers were about a quarter too high, and absorption near the edge was often only half the measured."}, "notes": ["The onsets share the error of HSE06's gap. In our tests on 19 crystals other than halides to which it gave over 6 eV, HSE06 missed the measured gap, mostly an edge of absorption, by 0.65 eV on average, and was usually too narrow.", "The remaining notes are on the crystal's structure and ground state.", "The gap in r²SCAN is typically 20 to 30% too narrow, by our tests."], "values": {"refractive_index_at_long_wavelengths": 1.5, "electronic_permittivity": 2.24, "refractive_index_at_589_nm": 1.5, "refractive_index_at_589_nm_by_polarisation": {"along b": 1.48, "at 23° from c": 1.51, "at 49° from a": 1.51}, "birefringence_at_long_wavelengths": 0.032, "birefringence_at_589_nm": 0.033, "abbe_number": 90, "onset_of_direct_absorption_at_1_per_μm_eV": 8.53, "onset_above_band_gap_eV": 1.27, "onset_of_direct_absorption_at_10_per_μm_eV": 9.33, "direct_absorption_at_589_nm_per_μm": 0, "efficiency_of_an_ideal_solar_cell_0.5_μm_thick_by_direct_absorption_percent": 0.0}, "structure": {"cell": {"a": 8.214, "b": 9.209, "c": 8.348, "beta": 115.82}, "sites": [["Na", "2e", 0.1038, 0.25, 0.0366], ["Na", "2e", 0.3399, 0.25, 0.4615], ["Li", "2e", 0.5148, 0.25, 0.2156], ["B", "2e", 0.1094, 0.25, 0.6989], ["B", "2e", 0.4475, 0.25, 0.8491], ["B", "2e", 0.7658, 0.25, 0.0443], ["B", "2e", 0.7787, 0.25, 0.596], ["B", "2e", 0.9154, 0.25, 0.3833], ["P", "4f", 0.3479, 0.5575, 0.2281], ["O", "2e", 0.0887, 0.25, 0.5248], ["O", "2e", 0.2717, 0.25, 0.8428], ["O", "2e", 0.5864, 0.25, 0.0277], ["O", "2e", 0.766, 0.25, 0.4156], ["O", "2e", 0.911, 0.25, 0.2198], ["O", "2e", 0.9617, 0.25, 0.7316], ["O", "4f", 0.202, 0.6185, 0.0495], ["O", "4f", 0.317, 0.618, 0.387], ["O", "4f", 0.3453, 0.1045, 0.2327], ["O", "4f", 0.4659, 0.1184, 0.7482]], "relaxed_in": "r²SCAN", "starting_structure": "a calculated one from the Materials Project"}, "ground_state": {"method": "r²SCAN", "program": "dft", "energy_above_hull_meV_per_atom": 0, "magnetic_order": "none"}, "notes_on_the_results": {"notes": ["Every transition is moved up by 1.14 eV, which makes the least direct gap 7.26 eV, as in HSE06. That is also its band gap.", "The transition across r²SCAN's least direct gap, at Γ, is forbidden or nearly so: its Kane energy 2|p|²/m is under 0.01 eV. The first transition at that point whose mean Kane energy is 1 eV or more lies 1.57 eV higher.", "Direct absorption that is under 1 per μm, but can still matter in a thick piece, begins at the least direct gap of 7.26 eV.", "Some polarisation reaches 1 per μm at 8.47 eV, and at 8.77 eV all of them do, a spread of 0.30 eV. The first polarisation lies at 13° from c and the last nearly perpendicular to the bc plane, 83° apart.", "Up to 14 eV, the mean ε₂, smoothed, has a peak of 2.1 at 11.7 eV."]}, "run_times": {"this_property": ["HSE06 single point with band energies (48 atoms, 12 k-points, bands at 6 k-points): 47 s on 16 vCPUs (AMD EPYC).", "r²SCAN single point with independent-particle optics, 2 runs (48 atoms, 32 k-points): 24 s (1 k-point for the optics, 91 empty bands) and 9.1 min (137 empty bands) on 16 vCPUs (AMD EPYC).", "Together these used 2.7 vCPU-hours."]}}